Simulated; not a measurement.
{"formula": "NdB6", "space_group": "Pm-3m", "property": "a lanthanide's 4f levels, the gap with them, and whether a valence holds", "method": {"name": "r²SCAN+U on the 4f shell, starting from the crystal as relaxed in r²SCAN", "program": "our DFT code", "settings": {"U": 5, "valence": 3}, "run_in": "r²SCAN+U, with Nd³⁺ and U = 5 eV", "in_general": "The crystal is recalculated, unmoved, with U on the 4f electrons, their spins usually parallel, without spin–orbit coupling or multiplets. Gaps are mostly too narrow: at U = 5 eV, EuO gets 0.3 eV in its measured cell, against 0.9 measured (Steeneken, arXiv:1203.6771), and less if relaxed without U. Trivalent ions' 4f levels lie 1.5 to 2.5 eV too low against anions' states, which widens Ce³⁺'s gaps. Our DFT code or VASP gives the states and their weights on the 4f shell, and our own scripts steer the shell to its valence and read the levels from those weights.", "caveats": ["The U of 5 eV was chosen here among published values, partly by the measured gaps of the lanthanides' sesquioxides, which may have included this crystal.", "Our PAW files hold the 4f electrons of Nd in the core, as those of a trivalent ion, so its 4f moments and levels are left out unless a method treats that shell by name."]}, "notes": ["Which orbitals are filled was chosen by a search in PBEsol+U, which doesn't prove that no filling is lower."], "structure": {"cell": {"a": 4.129}, "sites": [["Nd", "1a", 0, 0, 0], ["B", "6f", 0.1998, 0.5, 0.5]], "relaxed_in": "r²SCAN", "starting_structure": "a measured one from the Crystallography Open Database"}, "values": {"band_gap_with_the_4f_electrons_by_r²SCAN+U_in_eV": 0, "position_of_the_highest_filled_4f_level_by_r²SCAN+U_in_eV": -6.5, "position_of_the_lowest_empty_4f_level_by_r²SCAN+U_in_eV": 0.7, "whether_the_4f_shell_keeps_its_valence_in_r²SCAN+U": true}, "notes_on_the_results": {"notes": ["4f levels: our DFT code calculated the crystal again in r²SCAN+U, with U − J = 5 eV on Nd's 4f electrons, which are in the valence, without spin–orbit coupling and without moving an atom. It started Nd as Nd³⁺, 4f³, with all 4f spins parallel.", "The shell keeps that count. Its empty orbitals take 0.17 electrons more, by mixing with the neighbours' states.", "The highest filled 4f level is centred 6.5 eV below the Fermi level, and the lowest empty one 0.7 eV above the Fermi level.", "Band gap with the 4f electrons: none.", "The spin moment on Nd is 3.08 μB, and the net spin moment 3.21 μB per formula unit. By Hund's rules the free ion has an orbital moment too, which is left out here, and which opposes the spin, for J = 9/2 and gJ = 3.27 μB."]}, "run_times": {"this_calculation": ["Our DFT code, r²SCAN+U ground state, after a search of 4f occupations in PBEsol+U (7 atoms, 256 k-points, spin-polarised): 35 s on 16 vCPUs (AMD EPYC)."]}}